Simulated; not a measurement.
{"formula": "Sc2In4O9", "space_group": "P-3c1", "property": "point defect", "of": {"defect": "Tb on In's site", "site": ["In", "4d", "1/3", "2/3", 0.3096]}, "method": {"name": "HSE06 supercell at one k-point, with the atoms held where r²SCAN left them after a search in PBEsol, and corrected for its size, with the 4f electrons of Tb held in the core, as many as Tb³⁺ has", "program": "VASP 6.6.1, with our DFT code for the band gap and the permittivities, and pydefect 0.10.1 for the correction", "known_error": "This sort of defect wasn't checked systematically, but donors' levels deeper than 0.1 eV were 0.3 eV from measured ones on average, and anion vacancies' 0.5 eV; any level at which the 4f shell of Tb gains or loses an electron is missing, and so is any charge that needs one."}, "notes": ["An electron that might trap itself beside it wasn't sought.", "The remaining notes are on the crystal's structure and ground state.", "The gap in r²SCAN is typically 20 to 30% too narrow, by our tests."], "caution": "Some of these results are doubtful; see the notes after them.", "values": {"stable_charges": null, "transition_levels": null}, "structure": {"cell": {"a": 5.441, "c": 14.524}, "sites": [["Sc", "4c", 0, 0, 0.1448], ["In", "4d", "1/3", "2/3", 0.0233], ["In", "4d", "1/3", "2/3", 0.3096], ["O", "6f", 0.2903, 0, 0.25], ["O", "12g", 0.0359, 0.3604, 0.9161]], "relaxed_in": "r²SCAN", "starting_structure": "a calculated one from the Alexandria database"}, "ground_state": {"method": "r²SCAN", "program": "our DFT code", "energy_above_hull_meV_per_atom": 41, "magnetic_order": "none"}, "notes_on_the_results": {"notes": ["Charges from +2 to −2 were calculated, in a supercell of 120 atoms whose images lie 10.9 Å apart. There, at one mean-value k-point, away from Γ, VASP relaxed 18 defect structures with PBEsol, and then, with r²SCAN, the best at each charge that the defect held. A relaxation stops, often at its first step in the second functional, once it is predicted to gain under 4 meV more in the first or 8 meV in the second, and that gain is counted. One that runs out of steps may have up to 50 meV left. The size correction (after Kumagai and Oba) uses a static permittivity of 13.3 to 15.8 by axis. Of two sites it is on the one that is lowest at a charge of 0, by 0.07 eV in PBEsol. Its other charges were started only there, and on another site its levels may differ.", "VASP then ran HSE06 on two of the defect's structures and on the perfect cell, with the atoms held. Those are the states that were stable in r²SCAN or might become so, and the hybrid hasn't tested any other charge. The valence-band top is the perfect cell's highest level, moved by r²SCAN's step from its k-point to the true top, and the gap of 4.0 eV is HSE06's by our DFT code.", "Its levels in HSE06 aren't settled, since the study in r²SCAN, with self-interaction taken out, traps a hole on it, and the hybrid binds it less than that study does, and by under 0.6 eV if at all, on a structure from that study.", "Counting from the valence-band top, the study from r²SCAN's energies, in the same gap, has (+1/0) at 0.39 eV. That study's energy at a charge of +1 isn't plain r²SCAN's, whose self-interaction tends to spread a carrier. The trapped hole's energy is taken from its orbital, as calculated in the same structure without that carrier. Not all of that study's levels are settled.", "These further numbers aren't settled. By HSE06's own states, at +1 and 0, (+1/0) lies 0.09 eV above the valence-band top."]}, "run_times": {"this_property": ["Our DFT code, r²SCAN single point (30 atoms, 36 k-points): 14 s on 4 vCPUs (Intel Xeon).", "Our DFT code, HSE06 single point with band energies (30 atoms, 36 k-points, bands at 2 k-points): 3.5 min on 16 vCPUs (Intel Xeon).", "Our DFT code, r²SCAN single point with band energies (30 atoms, 54 k-points, bands at 4 k-points): 11 s on 4 vCPUs (Intel Xeon 6975P-C).", "Our DFT code, r²SCAN DFPT Γ-point phonons, permittivity and Born charges with their ground state (30 atoms, 36 k-points, further k-points of its own for the field's response): 2.0 min on 16 vCPUs (Intel Xeon).", "pydefect, finite-size charge corrections, 20 runs: 2 to 4 s each on 4 vCPUs (AMD EPYC), summing to 49 s.", "Its runs, timed or not, include those on the perfect crystal, and the semilocal search for the defect's structures."]}}